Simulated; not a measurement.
{"formula": "LaB4", "space_group": "P4/mbm", "property": "relaxed structure and ground state", "method": {"name": "r²SCAN", "program": "dft", "in_general": "The crystal is relaxed with density functional theory in a plane-wave PAW code, using r²SCAN, a meta-GGA functional, with spin. DFT starts from a learned potential's guess (PET-MAD or PET-OMat) where that lies near the starting structure, and from the starting structure too where the guess goes far. A few collinear magnetic orders are tried wherever a moment survives, and the relaxation keeps the starting symmetry unless such an order lowers it. All this is at 0 K, for perfectly ordered crystals, without zero-point energy, spin–orbit coupling, a Hubbard U or long-range dispersion forces."}, "structure": {"cell": {"a": 7.322, "c": 4.189}, "sites": [["La", "4g", 0.1834, 0.6834, 0], ["B", "4e", 0, 0, 0.2064], ["B", "4h", 0.411, 0.911, 0.5], ["B", "8j", 0.0388, 0.1729, 0.5]], "relaxed_in": "r²SCAN", "starting_structure": "a measured one from the Crystallography Open Database", "before_relaxation": {"space_group": "P4/mbm", "cell": {"a": 7.324, "c": 4.181}, "sites": [["La", "4g", 0.1834, 0.6834, 0], ["B", "4e", 0, 0, 0.2088], ["B", "4h", 0.4116, 0.9116, 0.5], ["B", "8j", 0.0394, 0.1743, 0.5]]}}, "values": {"volume_Å3_per_atom": 11.23, "density_g_per_cm3": 5.39, "formation_energy_eV_per_atom": -0.623, "cohesive_energy_eV_per_atom": 6.36, "band_gap_eV": 0.0, "magnetic_order": "none"}, "measured": ["Measured at an unlisted temperature: a = 7.324 Å and c = 4.181 Å (Kato et al., Acta Crystallographica B, 1974; COD 2105437). The relaxed volume is 0.1% larger. In the measured cell, the relaxed fractional coordinates put every atom within 0.02 Å of its measured place."], "notes_on_the_results": {"notes": ["Relaxed LaB₄: space group P4/mbm, 20 atoms in the primitive cell, 11.23 Å³ per atom, 5.39 g/cm³", "Neighbours: La has 18 B at 2.81 to 3.15 Å and 5 La (4 at 3.79 and 1 at 3.80 Å). B1 has 5 B (1 at 1.73 and 4 at 1.79 Å) and 4 La at 2.81 Å. B2 has 3 B (2 at 1.78 and 1 at 1.84 Å) and 6 La (4 at 2.97 and 2 at 3.15 Å). B3 has 5 B (1 at 1.78, 2 at 1.79 and 2 at 1.83 Å) and 4 La (2 at 2.85 and 2 at 2.92 Å).", "Formation energy: −0.623 eV per atom, from double hcp La (space group P6_3/mmc) and α-rhombohedral B (space group R-3m).", "Cohesive energy: 6.36 eV per atom, from free atoms. The elements' own are La 3.93, B 6.19. The calculated values leave out spin–orbit coupling, which lowers the cohesive energy of this crystal by 0.01 eV per atom, to 6.35. That estimate has only the changes in the elements' own cohesive energies.", "Magnetism: no moments survive from a start with parallel spins.", "Band gap (r²SCAN): none, as the valence and conduction bands overlap, by at least 0.65 eV. The density of states at the Fermi level, averaged over about 0.1 eV, is 0.11 per eV per atom."]}, "run_times": {"this_calculation": ["r²SCAN single point, 3 runs (20 atoms): from 7 s (160 k-points, light settings) to 11 s (54 k-points, spin-polarised) on 4 vCPUs (AMD EPYC), summing to 28 s.", "r²SCAN single point (20 atoms, 384 k-points): 5 s on 16 vCPUs (AMD EPYC).", "r²SCAN relaxation (20 atoms, 160 k-points, 6 steps): 6 s on 16 vCPUs (AMD EPYC).", "r²SCAN single point with band energies, 2 runs (20 atoms, 192 k-points): 8 s (bands at 118 k-points) and 23 s (bands at 323 k-points) on 16 vCPUs.", "r²SCAN single point with band energies, 2 runs (20 atoms, 192 k-points): 14 s (bands at 17 k-points) and 14 s (bands at 15 k-points) on 4 vCPUs (AMD EPYC).", "Together these used 15 vCPU-minutes."]}}